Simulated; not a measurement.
{"formula": "C14H14F3NO3", "space_group": "P-1", "property": "relaxed structure and formation energy", "method": {"name": "r²SCAN+rVV10", "program": "dft", "known_error": "On molecular and organic crystals with hydrogen in our tests, none with a Hubbard U, it put 14 formation energies 0.1 eV per atom below their measured enthalpies, and made volumes 5% too small, on average. Its competing phases and elements may have used any of our builds. Put on one zero, their energies agreed within 0.13 meV per atom in nine of ten, but about one magnetic run in fifty ended in another state."}, "notes": ["The hull is built from a list of measured and predicted phases of these elements, in the same method. Most of those were relaxed by a learned potential and then loosely by DFT, which in a few left the potential's cell as it was.", "The formation energy leaves out zero-point energy, which matters with so much hydrogen, and in our tests those of compounds rich in N–H bonds lay 0.06 to 0.19 eV per atom below their measured enthalpies.", "The cohesive energy is relative to free atoms, and not to free molecules.", "An organic compound can lie far above the hull and still keep, since its bonds change only over high barriers.", "The groups are judged by their atoms' distances, and leave out bonds to metals.", "A label such as C1 counts that element's sites, in the structure's order.", "The formation energy is relative to graphite, H₂ molecules, O₂ molecules, N₂ molecules and F₂ molecules.", "Our list of phases has no other structure of this formula, so none was compared.", "In a crystal of molecules, the gap in r²SCAN+rVV10 was typically 35 to 45% narrower than by G₀W₀ in our tests."], "structure": {"cell": {"a": 7.663, "b": 9.74, "c": 9.948, "alpha": 117.91, "beta": 88.4, "gamma": 105.01}, "sites": [["C", "2i", -0.0004, 0.2384, 0.2707], ["C", "2i", 0.0487, 0.7966, 0.877], ["C", "2i", 0.0344, 0.3143, 0.0726], ["C", "2i", 0.1486, 0.8446, 0.1666], ["C", "2i", 0.1304, 0.381, 0.3723], ["C", "2i", 0.168, 0.4563, 0.1705], ["C", "2i", 0.1662, 0.4036, 0.5233], ["C", "2i", 0.2153, 0.4893, 0.3174], ["C", "2i", 0.2863, 0.5254, 0.6433], ["C", "2i", 0.2938, 0.0742, 0.6032], ["C", "2i", 0.305, 0.5218, 0.7833], ["C", "2i", 0.3903, 0.1418, 0.7662], ["C", "2i", 0.4207, 0.6785, 0.6615], ["C", "2i", 0.4918, 0.2374, 0.1722], ["H", "2i", 0.0692, 0.8464, 0.6905], ["H", "2i", 0.1078, 0.9548, 0.2001], ["H", "2i", 0.0849, 0.3069, 0.5434], ["H", "2i", 0.1514, 0.9079, 0.9491], ["H", "2i", 0.1691, 0.8307, 0.2665], ["H", "2i", 0.2346, 0.5395, 0.1293], ["H", "2i", 0.2745, 0.8507, 0.1127], ["H", "2i", 0.2309, 0.4279, 0.8096], ["H", "2i", 0.319, 0.6002, 0.389], ["H", "2i", 0.3442, 0.2132, 0.1609], ["H", "2i", 0.355, 0.7566, 0.6437], ["H", "2i", 0.4659, 0.6668, 0.9925], ["H", "2i", 0.475, 0.8762, 0.8981], ["H", "2i", 0.4781, 0.3479, 0.4196], ["O", "2i", -0.0068, 0.2953, 0.933], ["O", "2i", 0.3735, 0.0448, 0.8161], ["O", "2i", 0.4688, 0.2906, 0.8292], ["N", "2i", 0.4271, 0.6475, 0.8833], ["F", "2i", 0.1381, 0.1186, 0.6154], ["F", "2i", 0.2464, 0.9115, 0.5232], ["F", "2i", 0.3937, 0.1294, 0.5164]], "relaxed_in": "r²SCAN+rVV10", "before_relaxation": {"source": "a measured one from the Crystallography Open Database", "space_group": "P-1", "cell": {"a": 7.961, "b": 10.047, "c": 10.047, "alpha": 115.09, "beta": 90.9, "gamma": 106.14}, "sites": [["C", "2i", 0.0092, 0.2531, 0.2817], ["C", "2i", 0.0388, 0.7822, 0.8643], ["C", "2i", 0.0407, 0.3232, 0.0828], ["C", "2i", 0.1301, 0.8365, 0.1579], ["C", "2i", 0.1359, 0.3906, 0.3795], ["C", "2i", 0.1692, 0.4615, 0.1775], ["C", "2i", 0.1764, 0.4152, 0.5307], ["C", "2i", 0.2144, 0.4944, 0.3225], ["C", "2i", 0.2942, 0.5331, 0.6457], ["C", "2i", 0.2998, 0.0819, 0.612], ["C", "2i", 0.3175, 0.5317, 0.7867], ["C", "2i", 0.3857, 0.141, 0.7711], ["C", "2i", 0.4235, 0.6821, 0.662], ["C", "2i", 0.4866, 0.2374, 0.1771], ["H", "2i", 0.0454, 0.8179, 0.6834], ["H", "2i", 0.0942, 0.9238, 0.1687], ["H", "2i", 0.1098, 0.3364, 0.5517], ["H", "2i", 0.1235, 0.8757, 0.9267], ["H", "2i", 0.1451, 0.837, 0.2531], ["H", "2i", 0.2244, 0.5317, 0.142], ["H", "2i", 0.24, 0.8428, 0.1192], ["H", "2i", 0.2539, 0.4511, 0.8067], ["H", "2i", 0.2991, 0.5878, 0.3847], ["H", "2i", 0.3596, 0.2175, 0.1715], ["H", "2i", 0.3626, 0.7446, 0.6422], ["H", "2i", 0.468, 0.672, 0.974], ["H", "2i", 0.4898, 0.8598, 0.8772], ["H", "2i", 0.4909, 0.3378, 0.4056], ["O", "2i", 0.0019, 0.3028, 0.9419], ["O", "2i", 0.373, 0.0449, 0.8165], ["O", "2i", 0.4565, 0.2834, 0.8364], ["N", "2i", 0.4347, 0.6526, 0.8816], ["F", "2i", 0.1476, 0.1124, 0.6109], ["F", "2i", 0.2583, 0.9306, 0.5312], ["F", "2i", 0.3905, 0.1477, 0.5373]]}}, "values": {"formation_energy_eV_per_atom": -0.405, "energy_above_hull_meV_per_atom": 262, "cohesive_energy_eV_per_atom": 4.88, "band_gap_eV": 2.19, "gap_is_direct": false, "least_direct_gap_eV": 2.29, "density_g_per_cm3": 1.59, "volume_Å3_per_atom": 9.0, "magnetic_order": "none", "covalent_groups_of_non_metals_per_formula_unit": {"C12H14NO": 1, "C2F3O2": 1}, "dimensions_of_bonding": 0, "is_polar": false, "nearest_neighbours_Å": {"H–N": 1.05, "C–H": 1.08, "C–O": 1.24, "C–F": 1.34, "C–C": 1.36}, "neighbours": {"C1, C2, C6, C7 and C8": "1 H at 1.08 to 1.09 Å and 2 C at 1.36 to 1.44 Å (C–C–C 119 to 130°)", "C3": "1 O at 1.35 Å and 2 C at 1.40 Å", "C4": "3 H (1 at 1.08 and 2 at 1.09 Å) and 1 O at 1.43 Å", "C5 and C9": "3 C at 1.36 to 1.51 Å", "C10": "3 F (1 at 1.34, 1 at 1.35 and 1 at 1.36 Å) and 1 C at 1.56 Å", "C11": "1 H at 1.08 Å, 1 N at 1.30 Å and 1 C at 1.42 Å (N–C–C 112°)", "C12": "2 O at 1.24 and 1.25 Å (130° apart) and 1 C at 1.56 Å", "C13": "2 H at 1.09 Å (107° apart) and 2 C at 1.51 and 1.54 Å (C–C–C 104°)", "C14": "2 H at 1.09 Å (108° apart), 1 N at 1.47 Å and 1 C at 1.54 Å (N–C–C 104°)", "H1, H2, H3, H4, H5, H6, H7, H8, H9, H10, H11, H13 and H14": "1 C at 1.08 to 1.09 Å", "H12": "1 N at 1.05 Å, facing 1 O at 1.68 Å (N–H···O 177°)", "O1": "2 C at 1.35 and 1.43 Å (117° apart)", "O2 and O3": "1 C at 1.24 to 1.25 Å", "N": "1 H at 1.05 Å and 2 C at 1.30 and 1.47 Å (C–N–C 113°)", "F1, F2 and F3": "1 C at 1.34 to 1.36 Å"}, "lowest_mixture_of_other_formulas": [{"formula": "C", "share_of_atoms": 0.386}, {"formula": "NH4HF2", "space_group": "Pmna", "share_of_atoms": 0.229, "formation_energy_eV_per_atom": -1.183, "structure_is_from": "the Materials Project"}, {"formula": "H2O", "space_group": "R-3", "share_of_atoms": 0.171, "formation_energy_eV_per_atom": -1.067, "structure_is_from": "the Materials Project"}, {"formula": "(H3O)F", "space_group": "Pnma", "share_of_atoms": 0.143, "formation_energy_eV_per_atom": -1.363, "structure_is_from": "the Materials Project"}, {"formula": "CH4", "space_group": "I-43m", "share_of_atoms": 0.071, "formation_energy_eV_per_atom": -0.258, "structure_is_from": "the Materials Project"}], "energy_above_that_mixture_meV_per_atom": 262}, "measured": ["Measured at an unlisted temperature: a = 7.961 Å, b = 10.047 Å, c = 10.047 Å, α = 115.09°, β = 90.90° and γ = 106.14° (Smolobochkin et al., RSC Advances, 2017; COD 7229464). The relaxed volume is 8.8% smaller. In the measured cell, the relaxed fractional coordinates put every atom but H within 0.22 Å of its measured place, and every H within 0.33 Å. A measured place of H is often rough, above all where it was found with X-rays, which hardly see H and put it too near the atom that it is bonded to. One C atom's nearest C in the measured crystal lies at 1.52 Å, and in the relaxed one those two lie 1.56 Å apart. One C atom's 3 nearest F in the measured crystal lie at a mean of 1.32 Å, and in the relaxed one the same atoms lie at a mean of 1.35 Å. Either the calculation or the measurement may be at fault, since published coordinates are often much less sure than the cell."], "notes_on_the_results": {"notes": ["DFT reaches this structure both by itself and after a learned potential has taken the relaxation's first steps. No distortion of lower symmetry was looked for, except any that an order of spins or orbitals brings, so the crystal may be unstable against one.", "Its volume ends 9% smaller than in the measured structure from which it began. The calculation leaves out thermal and zero-point expansion.", "The strongest bonds, judged by their lengths, form separate C₁₂H₁₄ON and C₂O₂F₃ groups, and the shortest contact between those is H–O at 1.68 Å. Between atoms other than H it is O–N at 2.73 Å.", "No moments survive from a start with parallel spins.", "The band gap is indirect, from a point near k = (−0.03, 0.28, 0.09) to the zone-boundary point k = (0.5, 0, 0). The least direct gap lies at a point near k = (0.24, 0.27, −0.08). Here k is in the reciprocal axes of the conventional cell."]}, "run_times": {"relaxation_and_ground_state": ["The learned potential PET-MAD, first guess at the structure, which DFT may not use (70 atoms): 36 s on 4 vCPUs (Intel Xeon).", "r²SCAN+rVV10 single point, 2 runs (70 atoms, 18 k-points, spin-polarised): 17 to 23 s each on 16 vCPUs (Intel Xeon).", "r²SCAN+rVV10 relaxation, 5 runs (70 atoms): from 10 s (12 k-points, 2 steps) to 56 s (64 k-points, 2 steps) on 16 vCPUs (Intel Xeon), summing to 2.8 min.", "r²SCAN+rVV10 single point with band energies, 3 runs (70 atoms, 18 k-points): from 19 s (bands at 30 k-points) to 23 s (bands at 76 k-points) on 16 vCPUs (Intel Xeon), summing to 63 s.", "Together these used 74 vCPU-minutes."]}}